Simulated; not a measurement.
{"formula": "Ho2Au5F21", "space_group": "P-1", "property": "Mössbauer parameters", "of": {"nucleus": "197Au"}, "method": {"name": "r²SCAN", "program": "our DFT code", "known_error": "Those of linear gold(I) were 11 to 38% too small, and those of square-planar gold(III) up to 1.9 mm/s off, most of all where the measured one is near zero."}, "notes": ["Spin–orbit coupling is left out, which can move the gradients at and beside Au. In our tests it moved some heavy elements' by next to nothing, and Bi's in Bi₂Se₃ by over half.", "The remaining notes are on the crystal's structure and ground state.", "Ho is calculated as trivalent, with its 4f electrons held in the core, so their moment and levels are left out. Its PAW file is pslibrary's, regenerated with an added f projector that was set by agreement with VASP.", "The gap in r²SCAN is usually too narrow, but the 4f levels that are left out, above all Pr's and Tb's, can really lie inside a wide gap, and make the real one narrower still.", "With spin–orbit coupling a gap in r²SCAN is usually too narrow, so it needn't be nearer the real one than the gap without.", "The ground state's values with spin–orbit coupling are our DFT code's without it, plus the changes that VASP finds in r²SCAN, since our DFT code can't add it with our PAW files that hold 4f electrons in the core."], "caution": "The crystal's structure or ground state is in some doubt; see the notes after the results.", "values": {"sites": {"Au1": {"isomer_shift_mm_per_s": null, "quadrupole_splitting_mm_per_s": -2.79, "Vzz_1e21_V_per_m2": -26.1, "asymmetry": 0.25, "Vzz_axis": "at 87° to its shortest bond (to F)"}, "Au2": {"isomer_shift_mm_per_s": null, "quadrupole_splitting_mm_per_s": -2.94, "Vzz_1e21_V_per_m2": -27.7, "asymmetry": 0.04, "Vzz_axis": "at 88° to its shortest bond (to F)"}, "Au3": {"isomer_shift_mm_per_s": null, "quadrupole_splitting_mm_per_s": -2.67, "Vzz_1e21_V_per_m2": -24.9, "asymmetry": 0.24, "Vzz_axis": "at 90° to its shortest bond (to F)"}, "Au4": {"isomer_shift_mm_per_s": null, "quadrupole_splitting_mm_per_s": -2.35, "Vzz_1e21_V_per_m2": -21.9, "asymmetry": 0.26, "Vzz_axis": "at 87° to its shortest bond (to F)"}, "Au5": {"isomer_shift_mm_per_s": null, "quadrupole_splitting_mm_per_s": -1.77, "Vzz_1e21_V_per_m2": -16.6, "asymmetry": 0.16, "Vzz_axis": "at 89° to its shortest bond (to F)"}}}, "structure": {"cell": {"a": 7.814, "b": 8.993, "c": 11.806, "alpha": 89.1, "beta": 87.12, "gamma": 87.32}, "sites": [["Ho", "2i", 0.1647, 0.1831, -0.0029], ["Ho", "2i", 0.1769, 0.3129, 0.4946], ["Au", "2i", 0.0579, 0.5072, 0.7879], ["Au", "2i", 0.0608, 0.981, 0.7005], ["Au", "2i", 0.3163, 0.7202, 0.405], ["Au", "2i", 0.3368, 0.7766, 0.0938], ["Au", "2i", 0.4751, 0.7486, 0.761], ["F", "1a", 0, 0, 0], ["F", "1g", 0, 0.5, 0.5], ["F", "2i", 0.0056, 0.1436, 0.421], ["F", "2i", 0.0716, 0.397, 0.0881], ["F", "2i", 0.0735, 0.7237, 0.3749], ["F", "2i", 0.0824, 0.1228, 0.1881], ["F", "2i", 0.095, 0.3857, 0.3105], ["F", "2i", 0.0987, 0.7322, 0.073], ["F", "2i", 0.1448, 0.1103, 0.8119], ["F", "2i", 0.2009, 0.414, 0.6681], ["F", "2i", 0.2044, 0.0852, 0.5908], ["F", "2i", 0.2046, 0.3971, 0.89], ["F", "2i", 0.2886, 0.7154, 0.8673], ["F", "2i", 0.3181, 0.7406, 0.6432], ["F", "2i", 0.3246, 0.9692, 0.0151], ["F", "2i", 0.3356, 0.5071, 0.4442], ["F", "2i", 0.306, 0.9232, 0.3586], ["F", "2i", 0.3435, 0.2113, 0.3531], ["F", "2i", 0.3571, 0.5921, 0.1749], ["F", "2i", 0.3745, 0.244, 0.1113], ["F", "2i", 0.4267, 0.1849, 0.8839], ["F", "2i", 0.4437, 0.2686, 0.5648]], "relaxed_in": "r²SCAN", "starting_structure": "a measured one from the Crystallography Open Database"}, "ground_state": {"method": "r²SCAN", "program": "our DFT code", "energy_above_hull_meV_per_atom": 0, "magnetic_order_without_4f_moments": "none"}, "notes_on_the_results": {"notes": ["The parameters are for atoms at rest. Velocities are for the γ ray of 77.3 keV. The splitting has the sign of eQVzz, for the ground level's tabulated quadrupole moment Q of +547 mb (Stone, IAEA, INDC(NDS)-0833, 2021). A site's number counts its element's sites in the structure's order.", "At Au1 the isomer shift comes out as −1.04 mm/s.", "At Au2 the isomer shift comes out as −1.16 mm/s.", "At Au3 the isomer shift comes out as −0.93 mm/s.", "At Au4 the isomer shift comes out as −0.74 mm/s.", "At Au5 the isomer shift comes out as −0.45 mm/s.", "By Löwdin's projections in our DFT code, Au1's d orbitals hold 8.80 electrons, and dxy + dx²−y² − (dxz + dyz)/2 − dz² is −0.93, with z along the axis of Vzz; Au2's d orbitals hold 8.80 electrons, and dxy + dx²−y² − (dxz + dyz)/2 − dz² is −0.94, with z along the axis of Vzz; Au3's d orbitals hold 8.81 electrons, and dxy + dx²−y² − (dxz + dyz)/2 − dz² is −0.91, with z along the axis of Vzz. These counts move charge from anions to cations, so they compare only between sites with like neighbours, and to about 0.03 electron. A positive imbalance makes Vzz more positive, but uneven p orbitals, which aren't counted, often outweigh it.", "The isomer shift is against a source in Pt, from the density at the nucleus by a straight line that is fitted to the measured shifts of 12 sites. It misses those by nearly a fifth of their range, so the shift isn't given as a value. Any hyperfine field from the 4f moments of Ho is left out.", "The remaining notes are on the crystal's structure and ground state.", "The ground state's band edges weren't searched for again with spin–orbit coupling, so its gap with that may be too wide."]}, "run_times": {"this_property": ["Our DFT code, r²SCAN single point with electric field gradients (56 atoms, 48 k-points): 67 s on 16 vCPUs (Intel Xeon).", "Our DFT code, r²SCAN single point (56 atoms, 48 k-points): 1.7 min on 16 vCPUs (Intel Xeon).", "Together these used 45 vCPU-minutes."]}}